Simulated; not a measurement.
{"formula": "Cs3Sb2I9", "space_group": "P6_3/mmc", "property": "Mössbauer parameters", "of": {"nucleus": "121Sb"}, "method": {"name": "r²SCAN+rVV10", "program": "dft", "known_error": "In our tests its isomer shifts missed 16 measured ones by 0.5 mm/s on average, and its quadrupole couplings missed 83 measured ones of various elements, three of them Sb's, by 10% in the median."}, "notes": ["The parameters are for atoms at rest. Velocities are for the γ ray of 37.13 keV. The coupling is eQVzz, for the ground level's tabulated quadrupole moment Q of −543 mb (Stone, IAEA, INDC(NDS)-0833, 2021).", "The isomer shift is against InSb, from the density at the nucleus by a straight line that is fitted to the measured shifts of 16 sites. In our tests that line put InSb itself at +0.47 mm/s, and not at zero. How well it ranks similar crystals hasn't been tested.", "Spin–orbit coupling is left out, which can move the gradients at and beside Sb and I. In our tests it moved some heavy elements' by next to nothing, and Bi's in Bi₂Se₃ by over half.", "The remaining notes are on the crystal's structure and ground state.", "The gap of a halide in r²SCAN+rVV10 is typically 25 to 35% too narrow, by our tests.", "With spin–orbit coupling a gap in r²SCAN+rVV10 is usually too narrow, so it needn't be nearer the real one than the gap without."], "caution": "The crystal's structure or ground state is in some doubt; see the notes after the results.", "values": {"sites": {"Sb": {"isomer_shift_mm_per_s": -8.05, "quadrupole_coupling_mm_per_s": 1.6, "Vzz_1e21_V_per_m2": -3.65, "asymmetry": 0, "Vzz_axis": "along c"}}}, "structure": {"cell": {"a": 8.324, "c": 20.872}, "sites": [["Cs", "2b", 0, 0, 0.25], ["Cs", "4f", "1/3", "2/3", 0.0791], ["Sb", "4f", "1/3", "2/3", 0.6559], ["I", "6h", 0.493, 0.986, 0.25], ["I", "12k", 0.1646, 0.3292, 0.5813]], "relaxed_in": "r²SCAN+rVV10", "starting_structure": "a calculated one from the Materials Project"}, "ground_state": {"method": "r²SCAN+rVV10", "program": "dft", "energy_above_hull_meV_per_atom": 0, "magnetic_order": "none"}, "notes_on_the_results": {"notes": ["By Löwdin's projections, Sb's valence shell holds 1.97 s and 2.44 p electrons, of which the p orbital along the axis of Vzz holds 0.84 electrons, and the two across it 0.80 each on average. These counts move charge from anions to cations, so they compare only between sites with like neighbours, and to about 0.03 electron. In our tests an imbalance of under 0.2 electron followed the gradient poorly. In a few test crystals an s electron was worth about −19 mm/s of shift, and a p electron +1.", "The remaining notes are on the crystal's structure and ground state.", "The ground state's band edges weren't searched for again with spin–orbit coupling, so its gap with that may be too wide."]}, "run_times": {"this_property": ["r²SCAN+rVV10 single point with electric field gradients (28 atoms, 50 k-points): 73 s on 16 vCPUs (Intel Xeon).", "r²SCAN+rVV10 single point (28 atoms, 50 k-points): 70 s on 16 vCPUs (Intel Xeon).", "Together these used 38 vCPU-minutes."]}}